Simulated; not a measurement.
{"formula": "Mn2CoSn", "space_group": "Imm2", "property": "core-level shift in X-ray photoemission", "of": {"line": "Sn 3d", "reference": "white tin, in space group 141"}, "method": {"name": "r²SCAN without spin–orbit coupling, with a core electron lifted to the Fermi level on one atom in a supercell of 32 atoms, and the valence electrons relaxed (ΔSCF). Our own script subtracts the reference crystal's result", "program": "VASP 6.6.1", "known_error": "Our only tests on magnets were ten lines of Fe, Co, Ni, NiO, Co₃Sn₂S₂, CuBi₂O₄ and VN (to which r²SCAN gives moments), of which divalent Cu's lay 1.5 eV below the measured one, and the others from 0.7 below to 0.4 above, while in ionic oxides without moments most lines were about 1 eV too high."}, "notes": ["A positive shift is a higher binding energy than the reference's. The initial-state part is from the level's depth in the ground state, and the screening part is positive where the hole is screened less well than in the reference. Satellites, vibrations and surfaces are left out.", "The level's depth is from the crystal's own cell, and the screening part from two runs of the supercell with the same settings, with the hole and without. There the hole's atom is a species of its own, and the others may have softer PAW files.", "The reference was calculated at its measured structure.", "The remaining notes are on the crystal's structure and ground state.", "r²SCAN puts the magnetic metals Cr, Fe and Co too low in energy beside many of their compounds, so one that has been made can seem unstable, most of all where that element is among its competing phases. r²SCAN puts grey tin, the reference for Sn, about 0.1 eV per atom too far below white tin, the metal (against the real difference in Mehl et al., arXiv:2010.07168). So a metal's formation energy can be about 0.1 eV too high for each Sn atom, as our fit to measured intermetallics also finds, with a wide scatter. That changes its energy above the hull only where elemental Sn is a competing phase.", "r²SCAN can give a metal moments that are too large, or that the real one lacks, and can choose the wrong order.", "r²SCAN's large moments on Mn made several metals' volumes over 5% too large in our tests."], "caution": "The crystal's structure or ground state is in some doubt; see the notes after the results.", "structure": {"cell": {"a": 3.53, "b": 4.175, "c": 8.188}, "sites": [["Mn", "2a", 0, 0, 0], ["Mn", "2b", 0, 0.5, 0.2531], ["Co", "2a", 0, 0, 0.515], ["Sn", "2b", 0, 0.5, 0.7606]], "relaxed_in": "r²SCAN", "starting_structure": "a calculated one from the Materials Project"}, "values": {"binding_energy_from_the_fermi_level_eV": 485.12, "binding_energy_shift_eV": 0.22, "initial_state_part_eV": 0.05, "screening_part_eV": 0.17, "counted_from": "the Fermi level", "reference_counted_from": "the Fermi level"}, "ground_state": {"method": "r²SCAN", "program": "our DFT code", "energy_above_hull_meV_per_atom": 142, "magnetic_order": "antiferromagnetic"}, "notes_on_the_results": {"notes": ["The spins were started in the crystal's antiferromagnetic order. The reference, white tin, is calculated with no moments allowed, so any shift includes what the moments themselves do.", "The remaining notes are on the crystal's structure and ground state.", "The crystal's relaxation began in space group F-43m with 4 atoms in the primitive cell, and didn't keep that symmetry.", "Against the structure on which the magnetic orders were first compared, the lowest one's relaxation strains the crystal by up to 26.4% and shifts atoms by up to 0.05 Å."]}, "run_times": {"this_property": ["VASP, r²SCAN ground state with its core levels, 2 runs: 51 s (2 atoms, 4,320 k-points) and 14 min (8 atoms, 672 k-points, spin-polarised) on 16 vCPUs (AMD EPYC).", "VASP, r²SCAN ΔSCF core-level binding energy from a ground state and a core-hole run, 2 runs (32 atoms): 2.8 min (3×3×3 k-mesh) and 14 min (63 k-points, spin-polarised) on 16 vCPUs (AMD EPYC).", "Together these used 8.5 vCPU-hours.", "Its runs, timed or not, include those on its reference."]}}